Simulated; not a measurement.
{"formula": "Ta5Nb", "space_group": "Cmmm", "property": "electric field gradients and quadrupole couplings", "method": {"name": "r²SCAN", "program": "dft", "known_error": "In our tests on 74 crystals, 83 quadrupole couplings of various elements lay typically 10% from the measured ones, and within 25% four times in five, though small ones can be far off."}, "notes": ["The gradients are for atoms at rest. Vzz is the tensor's principal value of largest size. A coupling is the size of eQVzz/h, for the isotope's tabulated quadrupole moment Q (Stone, IAEA, INDC(NDS)-0833, 2021). A site's number counts its element's sites in the structure's order.", "Spin–orbit coupling is left out, which can move the gradients at and beside Ta. In our tests it moved some heavy elements' by next to nothing, and Bi's in Bi₂Se₃ by over half."], "caution": "Some of these results are doubtful; see the notes after them.", "structure": {"cell": {"a": 4.671, "b": 9.904, "c": 4.683}, "sites": [["Ta", "2a", 0, 0, 0], ["Ta", "4i", 0, 0.3329, 0], ["Ta", "4j", 0, 0.1649, 0.5], ["Nb", "2c", 0.5, 0, 0.5]], "relaxed_in": "r²SCAN", "starting_structure": "a calculated one from the Alexandria database"}, "values": {"sites": {"Ta1": {"Vzz_1e21_V_per_m2": -1.1, "asymmetry": 0.94, "isotope": "181Ta", "quadrupole_coupling_size_MHz": 84.5, "highest_NQR_line_MHz": 16.4}, "Ta2": {"Vzz_1e21_V_per_m2": -1.4, "asymmetry": 0.89, "isotope": "181Ta", "quadrupole_coupling_size_MHz": 107, "highest_NQR_line_MHz": 21.0}, "Ta3": {"Vzz_1e21_V_per_m2": 1.86, "asymmetry": 0.87, "isotope": "181Ta", "quadrupole_coupling_size_MHz": 143, "highest_NQR_line_MHz": 28.1}, "Nb": {"Vzz_1e21_V_per_m2": 0.18, "asymmetry": 0.82, "Vzz_axis": "along b", "isotope": "93Nb", "quadrupole_coupling_size_MHz": 1.36, "highest_NQR_line_MHz": 0.214}}}, "ground_state": {"method": "r²SCAN", "program": "dft", "energy_above_hull_meV_per_atom": 10, "magnetic_order": "none"}, "notes_on_the_results": {"notes": ["At Nb, a coarser mesh of k-points changes the gradient by 15%.", "By Löwdin's projections, Nb's d orbitals hold 4.43 electrons, and dxy + dx²−y² − (dxz + dyz)/2 − dz² is +0.01, with z along the axis of Vzz. These counts move charge from anions to cations, so they compare only between sites with like neighbours, and to about 0.03 electron. A positive imbalance makes Vzz more positive, but uneven p orbitals, which aren't counted, often outweigh it.", "At Ta1, Ta2 and Ta3, a coarser mesh of k-points may change the gradient by up to a quarter, or by 0.04 × 10²¹ V/m² where it is small.", "Where the asymmetry is near 1, Vzz's sign and axis say little."]}, "run_times": {"this_property": ["r²SCAN single point with electric field gradients, 2 runs (6 atoms): 10 s (1,890 k-points) and 15 s (3,888 k-points) on 16 vCPUs (AMD EPYC).", "r²SCAN single point (6 atoms, 864 k-points): 20 s on 4 vCPUs (AMD EPYC).", "Together these used 8.0 vCPU-minutes."]}}